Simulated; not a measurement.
{"formula": "K2CuVS4", "space_group": "Fddd", "property": "Seebeck coefficient against doping and temperature", "of": {"carriers": "electrons"}, "method": {"name": "Boltzmann equation at a constant relaxation time, on r²SCAN's bands with spin–orbit coupling and without rVV10", "program": "The DFT code and BoltzTraP2 26.3.1", "known_error": "In our only tests with gaps over 1 eV in r²SCAN, on three oxides and TiCoSb, whose gaps reach 2.2 eV, it fell short of all 14 measured coefficients, typically by a third. Our checks add no k-points between the lines that a note describes, so a value can occasionally be off by several times what they show, above all where many bands cross near an edge, as in a supercell."}, "notes": ["Each mass is that of one parabolic band with as many electrons and the same conductivity or Seebeck coefficient. Those are of the electrons alone, and count the undoped crystal's own among them.", "While one sign of carrier conducts, the coefficient depends on how the relaxation time changes with energy, and not on its length. The second set of values has scattering in proportion to the density of states, which in doped crystals missed measurements by more, nearly always falling short, and sometimes had the wrong sign.", "Doping only moves the Fermi level in the static crystal's bands, which is crude at 10²¹ per cm³. Phonon drag and polarons are left out, and whether the crystal can be so doped or so heated isn't calculated.", "The remaining notes are on the crystal's structure and ground state.", "r²SCAN+rVV10 puts Cu's and Ag's filled d levels too high, so such a compound's gap is typically 0.6 to 1.1 eV too narrow, and can close."], "caution": "Some of these results are doubtful; see the notes after them.", "structure": {"origin_choice": 2, "cell": {"a": 5.378, "b": 12.738, "c": 22.366}, "sites": [["K", "16g", 0.125, 0.125, 0.4454], ["Cu", "8a", 0.125, 0.125, 0.125], ["V", "8b", 0.125, 0.125, 0.625], ["S", "32h", 0.1068, 0.2762, 0.9306]], "relaxed_in": "r²SCAN+rVV10", "starting_structure": "a calculated one from the Materials Project"}, "values": {"net_doping_per_cm3": [1e+18, 1e+19, 1e+20, 1e+21], "seebeck_coefficient_microvolt_per_K": {"300 K": [-672, -474, -278, -99], "600 K": [-745, -546, -348, -156], "900 K": [-727, -585, -387, -191]}, "seebeck_coefficient_with_scattering_by_density_of_states_microvolt_per_K": {"300 K": [-632, -434, -242, -79], "600 K": [-708, -509, -312, -117], "900 K": [-691, -548, -351, -154]}, "seebeck_coefficient_by_axis_microvolt_per_K": {"a": {"300 K": [-676, -478, -282, -102], "600 K": [-750, -552, -354, -162], "900 K": [-706, -589, -392, -196]}, "b": {"300 K": [-678, -479, -283, -98], "600 K": [-737, -539, -340, -142], "900 K": [-751, -572, -374, -176]}, "c": {"300 K": [-596, -398, -200, -67], "600 K": [-745, -547, -355, -213], "900 K": [-793, -632, -437, -254]}}, "conductivity_over_relaxation_time_1e18_per_ohm_m_s": {"300 K": [0.0095, 0.095, 0.93, 8.1], "600 K": [0.0074, 0.073, 0.73, 6.4], "900 K": [0.0058, 0.055, 0.54, 4.9]}, "conductivity_over_relaxation_time_by_axis_1e18_per_ohm_m_s": {"a": {"300 K": [0.015, 0.15, 1.5, 13], "600 K": [0.012, 0.12, 1.2, 11], "900 K": [0.01, 0.094, 0.93, 8.5]}, "b": {"300 K": [0.012, 0.12, 1.1, 10], "600 K": [0.0089, 0.089, 0.88, 7.7], "900 K": [0.0065, 0.063, 0.62, 5.5]}, "c": {"300 K": [0.0017, 0.017, 0.15, 0.55], "600 K": [0.00091, 0.009, 0.087, 0.71], "900 K": [0.0008, 0.0077, 0.077, 0.73]}}, "undoped_seebeck_coefficient_microvolt_per_K": {"600 K": 326, "900 K": 301}, "undoped_seebeck_coefficient_with_scattering_by_density_of_states_microvolt_per_K": {"600 K": 328, "900 K": 306}, "undoped_seebeck_coefficient_by_axis_microvolt_per_K": {"a": {"600 K": 556, "900 K": 465}, "b": {"600 K": -293, "900 K": -219}, "c": {"600 K": null, "900 K": null}}, "undoped_conductivity_over_relaxation_time_1e18_per_ohm_m_s": {"600 K": 1.3e-05, "900 K": 0.002}, "undoped_conductivity_over_relaxation_time_by_axis_1e18_per_ohm_m_s": {"a": {"600 K": 2.7e-05, "900 K": 0.0045}, "b": {"600 K": 9.8e-06, "900 K": 0.0013}, "c": {"600 K": 1.5e-06, "900 K": 0.00022}}, "undoped_carriers_of_each_sign_per_cm3": {"600 K": 660000000000000.0, "900 K": 1.3e+17}, "fermi_level_above_the_conduction_band_bottom_eV": {"300 K": [-0.14, -0.08, -0.02, 0.07], "600 K": [-0.34, -0.22, -0.1, 0.04], "900 K": [-0.56, -0.38, -0.2, -0.01]}, "conductivity_mass_in_electron_masses": {"300 K": [3.0, 3.0, 3.0, 3.5], "600 K": [3.8, 3.8, 3.9, 4.4], "900 K": [5.1, 5.1, 5.2, 5.8]}, "seebeck_mass_in_electron_masses": {"300 K": [4.0, 4.0, 4.0, 3.6], "600 K": [3.5, 3.5, 3.5, 3.2], "900 K": [3.2, 3.2, 3.1, 3.0]}, "highest_power_factor_over_relaxation_time_1e10_W_per_m_K2_s": {"300 K": 9.8, "600 K": 16, "900 K": 18}, "doping_at_that_power_factor_per_cm3": {"300 K": 4e+20, "600 K": 7e+20, "900 K": 1e+21}, "seebeck_coefficient_at_that_power_factor_microvolt_per_K": {"300 K": -164, "600 K": -181, "900 K": -191}, "gap_of_these_bands_eV": 1.43}, "ground_state": {"method": "r²SCAN+rVV10", "program": "dft", "energy_above_hull_meV_per_atom": 0, "magnetic_order": "none"}, "notes_on_the_results": {"notes": ["The undoped crystal's own electrons and holes change the coefficient by 10 μV/K or more up to 10¹⁸ per cm³ at 900 K, and the second set's often at heavier doping and lower temperature too. Those values hang on the gap, and on giving electrons and holes the same relaxation time. r²SCAN usually makes a gap too narrow. HSE06 gives these bands a gap of 2.29 eV.", "The bands have a gap of 1.43 eV, against a gap of 1.44 eV without spin–orbit coupling.", "Within 0.3 eV of their bottom, the conduction bands have minima at the zone-boundary point k = (0, 0, 1) (one valley, shared by 2 bands), at Γ (one valley, 0.15 eV higher) and at the zone-boundary point k = (0, 0, 1) (one valley, 0.23 eV higher). Here k is in the reciprocal axes of the conventional cell. Valleys with a barrier of under 15 meV between them count as one. Where two bands cross, the interpolation can make the crossing look like a valley.", "The sums count the calculated bands' states within 1.2 eV of the band edges, with BoltzTraP2's limit on the Fermi function's argument (fd._FD_XMAX) set to 60. For the second set, our script finds the mean squared velocity at each energy in bins of 0.005 meV, on up to eight randomly shifted k-meshes.", "BoltzTraP2 interpolated the bands from 257 k-points that symmetry leaves distinct, and misses further points near the edges by about 1 meV. The crystal's lattice planes lie up to 11.2 Å apart, so each k-point near a band edge was put on a line of 16 across the zone, at right angles to those planes. As a check, the sums were repeated with lines of half as many, and with a Fourier series that is smoother from one line to the next, each time with other random shifts. That changes the given tables of Seebeck coefficients and conductivities by 5% or less, with a coefficient's size taken as at least 86 μV/K and at most 500. Any that it changes by over 5%, or doesn't give, is null, as is an axis's coefficient wherever its conductivity is. So is any mass or power factor that rests on one, or itself changes by over 10%, or whose best doping isn't settled.", "The undoped values hang on the gap, and the coefficient above all on the assumption that electrons and holes have the same relaxation time. At 600 K they hold only for a perfect crystal, since a real one's defects can outnumber so few carriers. At 300 K so few carriers cross the gap that they aren't given.", "The values without an axis are for grains of all orientations side by side. It can conduct under 5% as well along c as it does at best, so the coefficient there is of little use, and a few carriers of the other sign can set it.", "The highest power factor is sought among the dopings of 10¹⁷ to 10²¹ per cm³ that give the coefficient the carriers' own sign, and leave the Fermi level within 0.5 eV of the gap. At 900 K it is still rising at one of those limits."]}, "run_times": {"this_property": ["r²SCAN single point (16 atoms, 30 k-points): 10 s on 4 vCPUs (AMD EPYC).", "r²SCAN single point (16 atoms, 160 k-points): 11 s on 16 vCPUs (AMD EPYC).", "r²SCAN single point with band energies (16 atoms, 30 k-points, bands at 43 k-points): 10 s on 16 vCPUs (AMD EPYC).", "r²SCAN single point with band energies, 2 runs (16 atoms, 30 k-points): 21 s (bands at 28 k-points) and 23 s (bands at 30 k-points) on 4 vCPUs (AMD EPYC).", "r²SCAN+SOC single point with band energies, 2 runs (16 atoms, 30 k-points): 20 s (bands at 37 k-points) and 51 s (bands at 94 k-points) on 16 vCPUs (AMD EPYC).", "r²SCAN+SOC single point with band energies (16 atoms, 30 k-points, bands at 172 k-points): 2.8 min on 16 vCPUs (Intel Xeon).", "BoltzTraP2, band interpolation and Boltzmann transport, 3 runs (16 atoms, 16 bands): from 14 s (136 irreducible k-points) to 19 s (257 irreducible k-points) on 4 vCPUs (AMD EPYC), summing to 48 s.", "BoltzTraP2, band interpolation and search for valleys (16 atoms, 16 bands, 91 irreducible k-points): 4 s on 4 vCPUs (Intel Xeon).", "Together these used 76 vCPU-minutes."]}}